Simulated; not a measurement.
{"step": "CHNH* → HCN* + H*", "face": "Al₃Ti(110)", "about": "Part of a network of reactions for the thermal atomic layer deposition of Al3Ti on itself. The slab was cut from the crystal at rev-vdW-DF2's lattice (a = 3.833, c = 8.610 Å), and is 8.1 Å thick, with its lowest 57% of atoms held and Al outermost. In rev-vdW-DF2 it had the lowest surface energy of 23 endings of 9 low-index faces that aren't polar, each in its smallest cell, at chemical potentials midway between those of the film's equilibria with its two neighbouring solids. In rev-vdW-DF2's tests of this slab with Cl, CO and an adatom, a finer k-mesh than the energies' moved an energy of adsorption by up to 0.03 eV (1.9%), a wider cell (where the site was the same) by 0.007 eV (0.5%), and more held layers by 0.07 eV (4.5%), where the percentages are of those energies' mean size.", "method": "Plane-wave PAW DFT in our DFT code. rev-vdW-DF2 made the structures and vibrations, from starts that learned potentials proposed, and r²SCAN+rVV10, optB88-vdW and RPBE are single points on those structures. optB88-vdW is close kin to rev-vdW-DF2, so their agreement shows little, and RPBE has no dispersion, so it binds large fragments too weakly. A star marks what is adsorbed. Each fragment is alone in its cell on a clean face, where a film that grows is crowded and rough. Energies are electronic, with no zero-point energy unless they say so. The slab is Al66Ti18, with its lowest 48 atoms held, in a cell of 1.40 nm² by 25 Å, with a dipole correction. Its k-mesh is 2×2 shifted for structures and 3×3 shifted for energies, which are extrapolated from a Gaussian smearing of 0.2 eV. Each energy had a search for lower electronic states. rev-vdW-DF2's also tested for a magnet, and the other methods have spin only where it found one. Wavenumbers are with the slab held still, so by the reduced mass the stretch of a bond to one of its atoms is too low, by up to about half where that atom is much the lighter. Reactants and products are each at their lowest found, and apart, from runs that aren't among those timed here. Atoms count as bonded within 1.22 times the sum of their covalent radii plus 0.1 Å, and hollows of different stacking aren't told apart.", "search": "The learned potential PET-MAD began 18 scans and 40 guesses with the bonds half made, and refined the lowest, which it also tried at 24 other places. Another learned potential climbed from 32 copies of the lowest tops. DFT tried 4 of the lowest paths, and a lower one may exist. Moves between sites and conformers are taken to be faster than the step. One calculator jumped between all these structures, which is the likely cause of any warning on its trajectory's energy.", "known_errors": ["Against 15 barriers of small molecules on Ru, Rh, Ir and NiAl, derived from measurements (three are those of functionals that match molecular beams, one of them RPBE), the mean absolute error was 0.41 eV (46% of the mean size) in rev-vdW-DF2, 0.50 (55%) in r²SCAN+rVV10, 0.35 (39%) in optB88-vdW and 0.16 (18%) in RPBE. On average rev-vdW-DF2 put the 7 from the gas 0.56 eV (77%) too low, the 5 splittings on the surface 0.29 eV (31%) too low and the 3 recombinations 0.28 eV (22%) too high. In rev-vdW-DF2, 29 differences between them of over 0.2 eV (0.87 on average) were 58% off, and 86% had the right sign. So rev-vdW-DF2 missed our pass mark (0.2 eV and 25%, with differences under 50% off and 85% right in sign). RPBE met it. Trends between faces are barely tested. No measured case had a halogen, a precursor or a large ligand, or was on Mo or a silicide.", "A random 162 steps were searched again on PET-MAD alone, about three times as hard and from another seed. In rev-vdW-DF2 its top was over 0.1 eV lower (about 14% of a typical barrier) in 24, and that much higher in 11. Only 10 of the lower ones were converged saddles that lead to the products, and those were at most 0.5 eV lower.", "As a test of the program alone, VASP made r²SCAN+rVV10 single points on the same structures for 1099 steps of smaller fragments without spin. Its barriers differed from our DFT code's by a mean 0.004 eV (0.6% of their mean size), and by at most 0.03."], "outcome": "The top is a saddle that was converged on DFT's forces, with a negative curvature along its mode. DFT relaxations from its two sides gave the structures before and after it. Those could stop at 0.05 eV/Å, so either may be a shelf and no true minimum.", "top_above_the_reactants_eV": {"rev-vdW-DF2": 1.03, "r²SCAN+rVV10": 1.12, "optB88-vdW": 1.05, "RPBE": 1.12, "range": "0.09 eV, 8% of their mean size (0.09 eV without RPBE)"}, "reaction_energy_eV": {"rev-vdW-DF2": -0.06, "r²SCAN+rVV10": -0.01, "optB88-vdW": -0.1, "RPBE": 0.18, "range": "0.28 eV, of values near zero (0.09 eV without RPBE)", "signs": "differ, but only by RPBE's"}, "rates": {"about": "By transition-state theory, at kT/h over the highest in free energy of the top and the two sides, with no tunnelling, diffusion or count of equivalent paths. Where two fragments meet, a constant is per site, and is to be multiplied by both coverages. The adsorbate's atoms vibrate harmonically on a rigid slab, with imaginary modes and those under 50 cm⁻¹ raised to that, which understates the entropy of what is loosely bound.", "°C": [200, 300, 400], "forward": {"rev-vdW-DF2_zero_point_change_to_the_top_eV": -0.22, "rev-vdW-DF2_prefactor_over_the_top_at_300_°C_per_s": "1.6e+13", "log10_rate_constant_per_s": {"rev-vdW-DF2": [4.5, 6.1, 7.2], "r²SCAN+rVV10": [3.5, 5.3, 6.5], "optB88-vdW": [4.3, 5.9, 7.1], "RPBE": [3.6, 5.3, 6.6], "range": [1.0, 0.8, 0.7], "range_without_RPBE": [1.0, 0.8, 0.7]}}, "backward": {"rev-vdW-DF2_zero_point_change_to_the_top_eV": -0.06, "rev-vdW-DF2_prefactor_over_the_top_at_300_°C_per_s": "2.2e+13", "log10_rate_constant_per_s": {"rev-vdW-DF2": [2.3, 4.3, 5.7], "r²SCAN+rVV10": [1.9, 4.0, 5.4], "optB88-vdW": [1.7, 3.8, 5.3], "RPBE": [4.0, 5.7, 6.9], "range": [2.3, 1.9, 1.6], "range_without_RPBE": [0.6, 0.5, 0.4]}}}, "in_rev-vdW-DF2": {"apart": {"CHNH*": "C to 1 Al and 1 Ti; N to 1 Al and 1 Ti", "HCN*": "C to 2 Al and 1 Ti; N to 2 Al and 1 Ti", "H*": "H to 2 Al and 1 Ti"}, "along_the_path": {"before": {"eV_against_the_top_on_the_structures_mesh": -1.04, "parting_N3–H4_Å": 1.03, "bonded": "C to 1 Al and 1 Ti; N to 1 Al and 1 Ti"}, "top": {"eV_against_the_top_on_the_structures_mesh": 0.0, "parting_N3–H4_Å": 1.57, "bonded": "C to 1 Al and 1 Ti; N to 1 Al and 1 Ti; H to 1 Al and 1 Ti"}, "after": {"eV_against_the_top_on_the_structures_mesh": -0.8, "parting_N3–H4_Å": 2.54, "bonded": "C to 2 Al and 1 Ti; N to 2 Al and 1 Ti; H to 2 Al and 1 Ti"}}, "at_the_top": {"bonds_to_the_slab_Å": {"C1–Al(s)": [1.96], "C1–Ti(s)": [2.43], "N3–Al(s)": [1.86], "N3–Ti(s)": [2.22], "H4–Al(s)": [1.89], "H4–Ti(s)": [1.94]}, "own_bonds_Å": {"C1–H2": 1.11, "C1–N3": 1.35}, "bader_charge_e": "not given, as its basins were doubtful", "work_function_eV": {"clean": 4.3, "with_it": 4.25}, "d_band_centre_of_the_bonded_atoms_when_clean_eV": 1.23, "largest_move_of_a_slab_atom_Å": 0.45, "wavenumbers_cm-1": "925i 132 288 357 463 544 603 732 1129 1165 1215 2885", "structure_Å": "C1 0.00 0.00 0.94; H2 -0.41 0.74 1.65; N3 1.34 -0.11 0.82; H4 2.05 1.22 0.39; Ti(s) 0.93 0.83 -1.14; Al(s) -0.76 -1.63 0.18; Al(s) 2.35 -1.46 0.05; Al(s) 2.25 3.06 0.01"}}, "run_times": ["a search for a fragment's poses with the learned potential PET-MAD (88 atoms): 288 s on 16 vCPUs (Intel Xeon).", "a search for a step's saddles with the learned potential PET-MAD (88 atoms): 607 s on 16 vCPUs (AMD EPYC).", "rev-vdW-DF2 search for a saddle and its ends in our DFT code, with the learned potential PET-MAD choosing the steps, 2 runs (88 atoms): 298 to 521 s each on 16 vCPUs (AMD EPYC).", "rev-vdW-DF2 relaxation of a slab in our DFT code (84 atoms): 22 s on 16 vCPUs (AMD EPYC).", "rev-vdW-DF2 single point on a slab in our DFT code, with a search for lower electronic states, 3 runs (84 to 88 atoms): 16 to 293 s each on 16 vCPUs (AMD EPYC, Intel Xeon).", "r²SCAN+rVV10 single point on a slab in our DFT code, with a search for lower electronic states, 2 runs (84 to 88 atoms): 87 to 108 s each on 16 vCPUs (AMD EPYC).", "optB88-vdW single point on a slab in our DFT code, with a search for lower electronic states, 2 runs (84 to 88 atoms): 23 to 48 s each on 16 vCPUs (AMD EPYC).", "RPBE single point on a slab in our DFT code, with a search for lower electronic states, 2 runs (84 to 88 atoms): 21 to 28 s each on 16 vCPUs (AMD EPYC).", "searches for saddles and their ends with a learned potential, and not DFT (88 atoms): 17 s on one shared H100.", "rev-vdW-DF2 force constants of an adsorbate by finite differences in our DFT code (88 atoms): 270 s on 16 vCPUs (AMD EPYC)."]}